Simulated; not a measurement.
{"formula": "BaSrCeBiO6", "space_group": "P-1", "property": "electric field gradients and quadrupole couplings", "method": {"name": "r²SCAN", "program": "dft", "known_error": "In our tests on 74 crystals, 83 quadrupole couplings of various elements lay typically 10% from the measured ones, and within 25% four times in five, though small ones can be far off."}, "notes": ["The gradients are for atoms at rest. Vzz is the tensor's principal value of largest size. A coupling is the size of eQVzz/h, for the isotope's tabulated quadrupole moment Q (Stone, IAEA, INDC(NDS)-0833, 2021, and for Bi arXiv:2503.19488). A site's number counts its element's sites in the structure's order. The gradients are calculated with harder PAW data than usual, which can change the gradients at elements other than Bi by about a tenth.", "Spin–orbit coupling is left out, which can move the gradients at and beside Ce and Bi. In our tests it moved some heavy elements' by next to nothing, and Bi's in Bi₂Se₃ by over half."], "caution": "Some of these results are doubtful; see the notes after them.", "structure": {"cell": {"a": 6.089, "b": 6.206, "c": 8.68, "alpha": 89.92, "beta": 89.91, "gamma": 89.84}, "sites": [["Ba", "2i", 0.0065, 0.5337, 0.7526], ["Sr", "2i", 0.4845, 0.0422, 0.752], ["Ce", "1a", 0, 0, 0], ["Ce", "1h", 0.5, 0.5, 0.5], ["Bi", "1b", 0, 0, 0.5], ["Bi", "1e", 0.5, 0.5, 0], ["O", "2i", 0.0981, 0.0095, 0.2662], ["O", "2i", 0.1932, 0.2894, 0.9603], ["O", "2i", 0.2107, 0.2682, 0.542], ["O", "2i", 0.2724, 0.794, 0.5544], ["O", "2i", 0.2958, 0.8107, 0.9472], ["O", "2i", 0.4254, 0.5465, 0.2629]], "relaxed_in": "r²SCAN", "starting_structure": "a calculated one from the Materials Project"}, "values": {"sites": {"Ba": {"Vzz_1e21_V_per_m2": -5.56, "asymmetry": 0.73, "isotope": "137Ba", "quadrupole_coupling_size_MHz": 31.7, "highest_NQR_line_MHz": 17.2}, "Sr": {"Vzz_1e21_V_per_m2": -7.05, "asymmetry": 0.26, "isotope": "87Sr", "quadrupole_coupling_size_MHz": 52.0, "highest_NQR_line_MHz": 8.61}, "Ce1": {"Vzz_1e21_V_per_m2": null}, "Ce2": {"Vzz_1e21_V_per_m2": null}, "Bi1": {"Vzz_1e21_V_per_m2": -8.81, "asymmetry": 0.39, "Vzz_axis": "towards a neighbouring O", "isotope": "209Bi", "quadrupole_coupling_size_MHz": 89.9, "highest_NQR_line_MHz": 14.8}, "Bi2": {"Vzz_1e21_V_per_m2": 10.4, "asymmetry": 0.4, "Vzz_axis": "at 82° to its shortest bond (to O)", "isotope": "209Bi", "quadrupole_coupling_size_MHz": 106, "highest_NQR_line_MHz": 17.4}, "O1": {"Vzz_1e21_V_per_m2": 9.97, "asymmetry": 0.04, "isotope": "17O", "quadrupole_coupling_size_MHz": 6.17, "highest_NQR_line_MHz": 1.85}, "O2": {"Vzz_1e21_V_per_m2": -2.34, "asymmetry": 0.98, "isotope": "17O", "quadrupole_coupling_size_MHz": 1.45, "highest_NQR_line_MHz": 0.385}, "O3": {"Vzz_1e21_V_per_m2": 8.37, "asymmetry": 0.19, "isotope": "17O", "quadrupole_coupling_size_MHz": 5.18, "highest_NQR_line_MHz": 1.54}, "O4": {"Vzz_1e21_V_per_m2": 8.65, "asymmetry": 0.16, "isotope": "17O", "quadrupole_coupling_size_MHz": 5.36, "highest_NQR_line_MHz": 1.6}, "O5": {"Vzz_1e21_V_per_m2": 2.34, "asymmetry": 0.84, "isotope": "17O", "quadrupole_coupling_size_MHz": 1.45, "highest_NQR_line_MHz": 0.393}, "O6": {"Vzz_1e21_V_per_m2": 2.78, "asymmetry": 0.3, "isotope": "17O", "quadrupole_coupling_size_MHz": 1.72, "highest_NQR_line_MHz": 0.507}}}, "ground_state": {"method": "r²SCAN", "program": "dft", "energy_above_hull_meV_per_atom": 35, "magnetic_order": "none"}, "notes_on_the_results": {"notes": ["In 10²¹ V/m², Vzz comes out as +19.0 (asymmetry 0.38) at Ce1 and −17.8 (asymmetry 0.12) at Ce2. That isn't given as a value, since the f shell may be partly filled, and this calculation can't be relied on for which of its orbitals are filled.", "By Löwdin's projections, Bi1's p orbital along the axis of Vzz holds 0.57 electrons, and the two across it 0.57 each on average; Bi2's p orbital along the axis of Vzz holds 0.53 electrons, and the two across it 0.55 each on average. These counts move charge from anions to cations, so they compare only between sites with like neighbours, and to about 0.03 electron. In our tests an imbalance of under 0.2 electron followed the gradient poorly.", "Where the asymmetry is near 1, Vzz's sign and axis say little.", "The remaining notes are on the crystal's structure and ground state.", "Learned potentials relaxed some other structures of this formula and put them higher, and DFT didn't calculate them, so one may still be lower.", "At its size, the gap in r²SCAN is typically 20 to 40% too narrow, by our tests, and can be under half the real one."]}, "run_times": {"this_property": ["r²SCAN single point with electric field gradients (20 atoms, 108 k-points, 800 eV cutoff): 72 s on 16 vCPUs (Intel Xeon).", "r²SCAN single point (20 atoms, 108 k-points): 14 s on 16 vCPUs (AMD EPYC).", "Together these used 23 vCPU-minutes."]}}